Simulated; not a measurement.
{"series": "Ni adatoms on Ag(111), under strain", "what_changes": "the biaxial strain", "about": "These values are gathered from the members' own records, and the series may have further members that aren't given here. A pair of members is compared in the methods that have both. The methods disagree on it if two put it in opposite orders, each by more than any stated margin, and it's otherwise too close to tell if one is within that margin. Signs are counted likewise. A percentage is null where the mean size is within the margin. Agreement between methods doesn't show that they're right.", "quantities": [{"quantity": "barrier for hopping, in the easiest direction, in eV", "methods_and_checks": [{"for": ["3% of biaxial compression", "1.5% of biaxial compression", "1.5% of biaxial tension", "3% of biaxial tension"], "about": "Plane-wave PAW in the DFT code. Sites and paths were searched on a learned potential that was corrected to each member's first method, and were converged in every semilocal one, while any hybrid's values are single points. A barrier for hopping is the highest saddle on the lowest route that was found from the adatom's lowest site to a copy of it, less that site's energy. On flat faces, mostly of metals, r²SCAN+rVV10's barriers have a median error of 26% against 87 measurements, which misses our mark of 20%. No strained, capped, alloyed or partly covered metal was among them."}, {"for": ["no strain"], "about": "Plane-wave PAW in the DFT code. Sites and paths were searched on a learned potential that was corrected to each member's first method, and were converged in every semilocal one, while any hybrid's values are single points. A barrier for hopping is the highest saddle on the lowest route that was found from the adatom's lowest site to a copy of it, less that site's energy. On flat faces, mostly of metals, r²SCAN+rVV10's barriers have a median error of 26% against 87 measurements, which misses our mark of 20%."}], "members": [{"member": "3% of biaxial compression", "r²SCAN+rVV10": 0.054, "PBEsol": 0.054, "RPBE": 0.034}, {"member": "1.5% of biaxial compression", "r²SCAN+rVV10": 0.067, "PBEsol": 0.068, "RPBE": 0.048}, {"member": "no strain", "r²SCAN+rVV10": 0.074, "PBEsol": 0.075, "RPBE": 0.053}, {"member": "1.5% of biaxial tension", "r²SCAN+rVV10": 0.075, "PBEsol": 0.077, "RPBE": 0.049}, {"member": "3% of biaxial tension", "r²SCAN+rVV10": 0.068, "PBEsol": 0.07, "RPBE": 0.041}], "agreement": {"margin": 0.02, "all methods": {"on_each_member's_sign": {"agree": 5, "disagree": 0}, "on_each_pair's_order": {"agree": 0, "disagree": 0, "too_close_to_tell": 10}}, "PBEsol against r²SCAN+rVV10": {"on_each_member's_sign": {"agree": 5, "disagree": 0}, "on_each_pair's_order": {"agree": 1, "disagree": 0, "too_close_to_tell": 9}, "mean_difference": 0.0012, "mean_absolute_difference_as_percent_of_the_mean_size": 1.8, "mean_absolute_difference_in_changes_between_members_as_percent_of_their_mean_size": null}, "RPBE against r²SCAN+rVV10": {"on_each_member's_sign": {"agree": 5, "disagree": 0}, "on_each_pair's_order": {"agree": 0, "disagree": 0, "too_close_to_tell": 10}, "mean_difference": -0.0226, "mean_absolute_difference_as_percent_of_the_mean_size": 33.4, "mean_absolute_difference_in_changes_between_members_as_percent_of_their_mean_size": null}}}, {"quantity": "adsorption energy, in eV", "methods_and_checks": ["Plane-wave PAW in the DFT code. Sites and paths were searched on a learned potential that was corrected to each member's first method, and were converged in every semilocal one, while any hybrid's values are single points. An adsorption energy is from the clean slab and the free atom, and is negative where the atom binds. Against 26 measured adsorption energies of metal atoms, nearly all on metals, r²SCAN+rVV10's median error is 26% (0.53 eV; always guessing the measured median gives 15%), and it binds too strongly in 21. That misses our mark of 10%."], "members": [{"member": "3% of biaxial compression", "r²SCAN+rVV10": -2.474, "PBEsol": -3.008, "RPBE": -1.984}, {"member": "1.5% of biaxial compression", "r²SCAN+rVV10": -2.539, "PBEsol": -3.063, "RPBE": -2.012}, {"member": "no strain", "r²SCAN+rVV10": -2.611, "PBEsol": -3.066, "RPBE": -2.048}, {"member": "1.5% of biaxial tension", "r²SCAN+rVV10": -2.633, "PBEsol": -3.057, "RPBE": -2.062}, {"member": "3% of biaxial tension", "r²SCAN+rVV10": -2.631, "PBEsol": -3.073, "RPBE": -2.095}], "agreement": {"margin": 0.02, "all methods": {"on_each_member's_sign": {"agree": 5, "disagree": 0}, "on_each_pair's_order": {"agree": 4, "disagree": 0, "too_close_to_tell": 6}}, "PBEsol against r²SCAN+rVV10": {"on_each_member's_sign": {"agree": 5, "disagree": 0}, "on_each_pair's_order": {"agree": 4, "disagree": 0, "too_close_to_tell": 6}, "mean_difference": -0.476, "mean_absolute_difference_as_percent_of_the_mean_size": 18.5, "mean_absolute_difference_in_changes_between_members_as_percent_of_their_mean_size": 73.7}, "RPBE against r²SCAN+rVV10": {"on_each_member's_sign": {"agree": 5, "disagree": 0}, "on_each_pair's_order": {"agree": 7, "disagree": 0, "too_close_to_tell": 3}, "mean_difference": 0.537, "mean_absolute_difference_as_percent_of_the_mean_size": 20.8, "mean_absolute_difference_in_changes_between_members_as_percent_of_their_mean_size": 48.3}}}]}